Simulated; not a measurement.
{"material": "amorphous Al₉₃Ta₇ oxide", "family": "amorphous high-κ oxides", "design": {"base": "Al", "second": "Ta", "second_percent": 7, "third": null, "third_percent": 0, "fourth": null, "fourth_percent": 0, "nitrogen": 0}, "nominal_atomic_percent": {"Al": 36.19, "O": 61.09, "Ta": 2.72}, "method": "One cell of this glass, which learned potentials quenched from the melt and DFT then relaxed. One cell's values scatter about the glass's. Springs kept the hot anions from pairing. So fast a quench leaves more disorder than a real glass has, and the composition may really crystallise or unmix. VASP then calculated the cells in r²SCAN+rVV10 at one k-point, without spin. A cell counts as relaxed if no force is over 0.15 eV/Å. A learned potential proposes how the ions follow a strain or a field, and directions in which it slides are pinned. That can leave one cell's modulus a fifth too high. The moduli are Voigt's averages, an upper bound. Neighbours are counted within 1.32 times the cation's usual distance to its three nearest anions, and their means are over the cations. The mean bond length averages each kind of bond's median. The formation energy is from the elements' crystals and molecules, whose runs had their own cutoff and k-meshes, with no correction. The electrons' responses are plain r²SCAN's. The spectrum is of independent electrons on a finer mesh, with the empty bands raised by HSE06's shift. Tauc's line is fitted where α is 30,000 to 200,000 per cm, and no gap is given where it ends well below the cells' lowest transitions. The index is at 633 nm, from ε∞ in a finite field, with that spectrum's dispersion.", "check_against_measurements": {"summary": "Against measurements on dense films and bulk glasses of oxides and oxynitrides, this method's mean error, and its root-mean-square error in a change, were: density 1% low and 5% (45 cases); Young's modulus 18% low and 21% (29 cases); index 1% high and 3% (34 cases); dielectric constant κ 3% low and 37% (76 cases); Tauc gap 13% low and 23% (31 cases, and 1 with no value). Over amorphous materials of all sorts, they were 1% high and 2% for 50 bond lengths, and 1% high and 13% for 53 coordination numbers. No formation energy or thermal conductivity was compared.", "properties": {"density": {"bar": "met", "least_change_taken_as_resolved": "12%"}, "Young's modulus": {"bar": "missed, with an error in a change of 21% (23% among films), against a bar of 11% and 64% for predicting no change", "least_change_taken_as_resolved": "26%"}, "refractive index": {"bar": "missed, with an error in a change of 4.1% among films, against a bar of 3.5% and 19% for predicting no change", "least_change_taken_as_resolved": "7%"}, "dielectric constant κ": {"bar": "missed, with an error in a change of 37% (45% among films), against a bar of 15% and 90% for predicting no change", "least_change_taken_as_resolved": "57%"}, "Tauc gap": {"bar": "missed, with an error in a change of 23%, against a bar of 9% and 39% for predicting no change", "least_change_taken_as_resolved": "26%"}, "mean bond length": {"bar": "missed, with an error in a change of 2.7% among films, against a bar of 2% and 22% for predicting no change", "least_change_taken_as_resolved": "4%"}, "mean coordination number": {"bar": "missed, with an error in a change of 13% (15% among films), against a bar of 10% and 69% for predicting no change", "least_change_taken_as_resolved": "17%"}}}, "atoms_in_the_cell": {"Al": 37, "O": 63, "Ta": 3}, "density_g_per_cm3": 3.664, "youngs_modulus_gpa": 152.554, "mean_coordination": 4.65, "mean_bond_length_angstrom": 1.825, "formation_energy_ev_per_atom": -3.198, "static_dielectric_constant": 8.963, "refractive_index": 1.711, "tauc_gap_ev": 5.405, "bulk_modulus_gpa": 128.22, "shear_modulus_gpa": 58.598, "electronic_dielectric_constant": 2.873, "hse06_gap_between_levels_at_gamma_ev": 5.461, "failures": [], "structure_from_the_learned_potential": {"cubic_cell_side_angstrom": 10.491, "positions_angstrom": {"Al": [[8.478, 2.633, 10.114], [6.717, 10.204, 0.366], [1.13, 9.493, 3.123], [5.421, 1.746, 9.769], [6.349, 4.008, 1.889], [6.337, 4.665, 4.963], [9.61, 0.049, 0.922], [3.786, 3.122, 5.316], [10.42, 5.558, 5.748], [3.986, 6.208, 1.919], [6.501, 7.271, 1.764], [8.431, 6.787, 7.005], [6.602, 10.11, 7.861], [9.033, 7.878, 4.019], [8.881, 5.181, 0.641], [4.402, 8.679, 3.893], [7.058, 2.556, 7.332], [1.16, 4.537, 9.815], [4.3, 4.03, 8.567], [5.141, 1.241, 2.856], [7.412, 9.848, 3.341], [2.096, 2.577, 7.326], [9.466, 9.674, 8.463], [9.81, 3.912, 7.856], [1.624, 7.054, 4.317], [0.82, 1.945, 1.58], [3.363, 3.013, 1.095], [3.329, 10.281, 1.272], [0.899, 7.704, 7.581], [7.771, 2.503, 4.244], [0.418, 2.813, 4.719], [2.266, 9.836, 5.643], [5.378, 0.381, 5.508], [1.92, 7.628, 0.428], [9.698, 0.24, 5.419], [3.456, 6.61, 9.078], [7.421, 7.738, 9.744]], "O": [[5.877, 3.043, 8.491], [1.749, 7.408, 9.08], [2.571, 1.422, 1.423], [1.763, 9.207, 7.196], [6.794, 6.018, 5.996], [7.161, 3.276, 5.761], [7.187, 4.023, 3.465], [6.645, 0.931, 6.678], [5.154, 0.228, 8.707], [2.532, 8.682, 4.313], [1.424, 3.466, 0.717], [5.895, 9.656, 4.323], [1.07, 6.024, 0.591], [0.877, 5.337, 4.227], [4.773, 5.726, 8.094], [3.204, 4.554, 1.926], [3.692, 3.27, 7.091], [4.15, 8.093, 8.155], [3.597, 6.978, 0.327], [4.639, 4.509, 4.779], [3.876, 10.281, 6.209], [7.707, 9.493, 9.107], [4.902, 7.62, 2.618], [0.215, 8.002, 3.533], [2.0, 8.976, 1.624], [0.247, 0.292, 2.248], [4.491, 7.484, 5.347], [7.605, 7.953, 2.999], [6.37, 8.824, 6.766], [9.654, 5.604, 7.446], [4.711, 1.769, 4.61], [9.484, 0.272, 7.126], [7.159, 1.349, 10.097], [0.849, 3.017, 3.037], [10.182, 3.803, 5.984], [6.263, 8.451, 0.383], [9.763, 1.792, 0.527], [7.646, 3.834, 0.679], [9.37, 1.813, 4.607], [0.954, 3.448, 8.292], [5.055, 2.796, 1.978], [4.058, 2.851, 9.989], [8.037, 6.704, 0.518], [0.881, 10.49, 4.805], [5.738, 5.616, 1.624], [6.945, 1.195, 3.367], [8.527, 2.777, 8.277], [9.654, 8.096, 7.68], [10.155, 9.66, 10.039], [3.983, 10.293, 2.944], [8.012, 10.122, 1.589], [7.195, 6.925, 8.26], [9.791, 5.058, 2.108], [1.25, 6.789, 6.114], [2.387, 6.557, 2.795], [2.008, 2.554, 5.501], [3.054, 9.756, 10.088], [2.789, 4.944, 9.188], [9.761, 4.415, 9.79], [8.723, 9.589, 4.518], [9.104, 6.728, 5.304], [5.156, 0.495, 0.862], [2.391, 1.06, 8.078]], "Ta": [[3.314, 9.95, 8.318], [5.445, 7.161, 6.868], [1.189, 4.951, 2.299]]}}, "structure_relaxed_by_dft": {"cubic_cell_side_angstrom": 10.492, "positions_angstrom": {"Al": [[8.475, 2.633, 10.12], [6.713, 10.211, 0.37], [1.136, 9.489, 3.124], [5.421, 1.747, 9.764], [6.346, 4.005, 1.886], [6.337, 4.663, 4.959], [9.608, 0.053, 0.927], [3.783, 3.119, 5.32], [10.417, 5.556, 5.758], [3.991, 6.206, 1.92], [6.505, 7.269, 1.76], [8.434, 6.794, 7.007], [6.595, 10.112, 7.862], [9.034, 7.877, 4.016], [8.884, 5.182, 0.639], [4.4, 8.68, 3.889], [7.068, 2.556, 7.329], [1.165, 4.534, 9.814], [4.304, 4.025, 8.567], [5.139, 1.237, 2.854], [7.413, 9.853, 3.341], [2.09, 2.57, 7.329], [9.466, 9.691, 8.456], [9.812, 3.916, 7.87], [1.627, 7.049, 4.328], [0.822, 1.942, 1.581], [3.362, 3.012, 1.093], [3.329, 10.278, 1.279], [0.901, 7.707, 7.586], [7.776, 2.507, 4.238], [0.422, 2.837, 4.719], [2.273, 9.84, 5.637], [5.382, 0.377, 5.509], [1.921, 7.626, 0.427], [9.708, 0.249, 5.403], [3.465, 6.606, 9.078], [7.427, 7.748, 9.743]], "O": [[5.875, 3.039, 8.48], [1.754, 7.419, 9.084], [2.571, 1.422, 1.422], [1.761, 9.208, 7.189], [6.802, 6.017, 5.99], [7.169, 3.28, 5.758], [7.181, 4.023, 3.46], [6.642, 0.932, 6.683], [5.152, 0.222, 8.719], [2.533, 8.677, 4.314], [1.427, 3.468, 0.72], [5.892, 9.662, 4.311], [1.074, 6.02, 0.589], [0.867, 5.328, 4.233], [4.786, 5.72, 8.102], [3.211, 4.556, 1.916], [3.682, 3.271, 7.094], [4.142, 8.081, 8.151], [3.594, 6.972, 0.328], [4.634, 4.516, 4.786], [3.878, 10.283, 6.217], [7.707, 9.5, 9.1], [4.904, 7.623, 2.61], [0.22, 7.998, 3.539], [2.005, 8.966, 1.625], [0.256, 0.287, 2.246], [4.49, 7.483, 5.332], [7.604, 7.951, 2.999], [6.34, 8.838, 6.76], [9.653, 5.61, 7.457], [4.712, 1.768, 4.613], [9.494, 0.283, 7.114], [7.155, 1.349, 10.101], [0.858, 3.017, 3.036], [10.186, 3.802, 6.001], [6.27, 8.459, 0.383], [9.758, 1.8, 0.545], [7.647, 3.835, 0.68], [9.38, 1.827, 4.599], [0.954, 3.442, 8.301], [5.056, 2.794, 1.972], [4.062, 2.853, 9.99], [8.037, 6.704, 0.511], [0.883, 10.483, 4.797], [5.74, 5.614, 1.619], [6.948, 1.198, 3.373], [8.526, 2.78, 8.289], [9.658, 8.107, 7.684], [10.155, 9.679, 10.035], [3.965, 10.295, 2.957], [8.011, 10.128, 1.593], [7.193, 6.941, 8.254], [9.785, 5.065, 2.114], [1.252, 6.784, 6.122], [2.391, 6.543, 2.807], [2.004, 2.544, 5.502], [3.071, 9.756, 10.1], [2.791, 4.944, 9.184], [9.768, 4.416, 9.795], [8.732, 9.592, 4.512], [9.108, 6.733, 5.308], [5.155, 0.491, 0.882], [2.389, 1.06, 8.098]], "Ta": [[3.308, 9.945, 8.321], [5.444, 7.158, 6.861], [1.188, 4.951, 2.297]]}}, "run_times": ["melt and quench on the learned potential PET-MAD-S 1.6 (with VASP's single points, to correct its pressure), 6 runs (97 to 103 atoms): 5,509 to 10,292 s each on 4 vCPUs (AMD EPYC).", "r²SCAN+rVV10 relaxation in VASP, 6 runs (97 to 103 atoms): 260 to 700 s each on 16 vCPUs (AMD EPYC, Intel Xeon).", "r²SCAN response to a field in VASP, 4 runs (97 to 103 atoms): 868 to 1,444 s each on 16 vCPUs (AMD EPYC).", "r²SCAN+rVV10 force constants in VASP, 4 runs (97 to 103 atoms): 431 to 702 s each on 16 vCPUs (AMD EPYC, Intel Xeon).", "r²SCAN+rVV10 elastic constants in VASP, 5 runs (98 to 103 atoms): 509 to 1,258 s each on 16 vCPUs (AMD EPYC, Intel Xeon).", "HSE06 levels in VASP, 4 runs (97 to 103 atoms): 111 to 157 s each on 16 vCPUs (AMD EPYC, Intel Xeon).", "r²SCAN optical spectrum in VASP, 4 runs (97 to 103 atoms): 358 to 531 s each on 16 vCPUs (AMD EPYC, Intel Xeon).", "r²SCAN+rVV10 elastic constants in VASP, with no result: 653 s on 16 vCPUs (AMD EPYC)."]}